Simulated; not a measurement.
{"formula": "CsCuS4", "space_group": "P2_12_12_1", "property": "point defect", "of": {"defect": "Cl on S's site", "site": ["S", "4a", 0.1818, 0.9007, 0.0963]}, "method": {"name": "r²SCAN+rVV10 supercell at one k-point, searched from several starting structures in PBEsol, corrected for its size, and set against HSE06's band edges", "program": "VASP 6.6.1, with our DFT code for the band edges and the permittivity, and pydefect 0.10.1 for the correction"}, "notes": ["Charges from +1 to −1 were calculated, in a supercell of 48 atoms whose images lie 10.2 Å apart. There, at one mean-value k-point, away from Γ, VASP relaxed 14 defect structures with PBEsol, and then, with r²SCAN+rVV10, the best at each charge that the defect held. A relaxation stops, often at its first step in the second functional, once it is predicted to gain under 4 meV more in the first or 8 meV in the second, and that gain is counted. One that runs out of steps may have up to 50 meV left. The size correction (after Kumagai and Oba) uses a static permittivity of 5.4 to 8.6 by axis. Of three sites it is on the one that is lowest at a charge of +1, by 0.37 and 1.29 eV in PBEsol. Its other charges were started only there, and on another site its levels may differ. Of the four sites that S has, only three were calculated.", "The remaining notes are on the crystal's structure and ground state.", "r²SCAN+rVV10 puts Cu's and Ag's filled d levels too high, so such a compound's gap is typically 0.6 to 1.1 eV too narrow, and can close."], "caution": "Some of these results are doubtful; see the notes after them.", "structure": {"cell": {"a": 5.208, "b": 8.713, "c": 13.472}, "sites": [["Cs", "4a", 0.1633, 0.0713, 0.3353], ["Cu", "4a", 0.0338, 0.1423, 0.0623], ["S", "4a", 0.0682, 0.568, 0.9239], ["S", "4a", 0.1212, 0.706, 0.5926], ["S", "4a", 0.1506, 0.3597, 0.8486], ["S", "4a", 0.1818, 0.9007, 0.0963]], "relaxed_in": "r²SCAN+rVV10", "starting_structure": "a measured one from the Crystallography Open Database"}, "values": {"host_band_gap_eV": 2.85, "stable_charges": [1, 0, -1], "transition_levels": [{"charges": "+1/0", "above_valence_band_eV": 0.74, "below_conduction_band_eV": 2.11}, {"charges": "0/-1", "above_valence_band_eV": 1.4, "below_conduction_band_eV": 1.45}], "formation_energy_with_fermi_level_at_valence_band_top_eV": {"+1": 0.65, "0": 1.39, "-1": 2.79}, "formation_energy_with_fermi_level_in_mid_gap_eV": 1.36, "growth_for_these_energies": {"favours_the_defect": "most", "chemical_potentials_from_elements_at_0_K_eV": {"Cl": -2.09, "S": -0.05}, "in_equilibrium_with": ["solid Cs₂S₅ from the Materials Project", "solid CuS₂ from the Materials Project", "solid CsCu₃S₃ from Alexandria", "solid CsCl from the Materials Project"]}, "unpaired_electrons": {"+1": 0, "0": 1, "-1": 0}, "capture_of_a_carrier": {"charge_before": 0, "captures": "electron", "zero_phonon_line_eV": 1.45, "relaxation_energy_eV": 0.61, "mean_phonon_energy_meV": null, "huang_rhys_factor": null, "classical_barrier_to_nonradiative_capture_eV": null, "emission_peak_if_radiative_eV": 0.85, "emission_width_at_300_K_eV": 0.42}}, "ground_state": {"method": "r²SCAN+rVV10", "program": "our DFT code", "energy_above_hull_meV_per_atom": 5, "magnetic_order": "none"}, "notes_on_the_results": {"notes": ["Aligned by the mean electrostatic potential, HSE06's valence-band top lies 0.55 eV below r²SCAN+rVV10's, and its conduction-band bottom 0.31 eV above r²SCAN+rVV10's, whose gap is 1.99 eV with the supercell's settings. Unless it is said below, a deep level stays put while those edges move, so its depth changes by that edge's shift.", "At a charge of +1, it has 1 Cu at 2.36 Å and 1 S at 2.85 Å, where S had 1 S at 2.05 Å and 1 Cu at 2.29 Å, and one S atom has moved 0.8 Å away from the defect's site. At a charge of 0, with one unpaired electron and 50% of the atoms' spin on one Cu and one S, it has 1 Cu at 2.41 Å and 1 S at 2.94 Å, where S had 1 S at 2.05 Å and 1 Cu at 2.29 Å (of which 1 S is now 2.96 Å away), and one S atom has moved 0.9 Å away from the defect's site. At a charge of −1, it has 1 Cu at 2.35 Å, where S had 1 S at 2.05 Å and 1 Cu at 2.29 Å (of which 1 S is now 3.59 Å away), and lies 0.3 Å off the site, and one S atom has moved 2.5 Å off its site.", "These energies put the crystal 5 meV per atom above its competing phases of other formulas, which is within the functional's error, so it is taken as level with them, which narrows the chemical potentials' range or fixes them.", "At a charge of 0 the defect can capture an electron from the conduction-band bottom, which frees 1.45 eV. The atoms then rearrange, by 16.4 amu^½ Å in mass-weighted distance, and give 0.61 eV to phonons, so the emission peaks at 0.85 eV. Of that relaxation, 0.06 eV is the correction for the cell's size, mostly for the ions' polarisation beyond it. The motion and its forces are only those within the cell. An atom moves by 1.5 Å or more, so that distance is too long if a like site lies nearer. By the forces that set off that motion, the phonons' mean energy is 15 meV, and so the Huang–Rhys factor is 41. That makes the band 0.22 eV wide at half its height in the cold, and 0.42 eV at 300 K. The two states' parabolas cross 0.30 eV up, which is the classical barrier to capture without light. Any error in HSE06's gap passes into these energies. One pair of parabolas doesn't describe so long a move, so the phonons' energy, the Huang–Rhys factor and the barrier can't be trusted. The electron is taken from its band's edge, though by this method it first traps itself in this crystal, by 0.94 eV, which would lower the zero-phonon line by as much. In our tests in GaN, this method's emission peaks were 0.15 to 0.9 eV too low.", "Cl₂ is taken as no richer than at 1000 K and 1 bar, and all else is at 0 K. With the Fermi level less than 0.06 eV below the conduction-band bottom its energy is below zero, so it would form until it had pushed the Fermi level back. The supercell's shape and volume were held, and the strain around this Cl reaches its images, so the formation energies may be too high or too low.", "Only the nearest neighbours are listed, so longer bonds may be left out. HSE06 often makes so wide a gap too narrow, by a few tenths of an eV or, in the widest, by over 2 eV, so levels may lie further from one edge or both than is given, and one just inside the true gap may be missed. The edges' error also passes into the formation energies of charged states, and of those with a shallow or localised carrier."], "on_the_method": {"known_error": "Twenty donors' levels were 0.15 eV from measured ones on average, but the seven deeper than 0.1 eV were 0.4 off and the worst 1.4; formation energies were 0.5 eV off for Schottky and Frenkel pairs, nearly all in halides, and a like calculation of neutral oxygen vacancies was 0.8 eV off."}}, "run_times": {"this_property": ["Our DFT code, r²SCAN single point (24 atoms, 16 k-points): 16 s on 4 vCPUs (AMD EPYC).", "Our DFT code, r²SCAN single point (24 atoms, 60 k-points): 18 s on 16 vCPUs (AMD EPYC).", "Our DFT code, r²SCAN single point with band energies, 3 runs (24 atoms, 16 k-points): from 12 s (bands at 19 k-points) to 35 s (bands at 48 k-points) on 16 vCPUs (AMD EPYC), summing to 64 s.", "Our DFT code, HSE06 single point with band energies (24 atoms, 20 k-points, bands at 3 k-points): 5.0 min on 32 vCPUs (Intel Xeon).", "Our DFT code, r²SCAN single point with band energies (24 atoms, 54 k-points, bands at 4 k-points): 11 s on 16 vCPUs (AMD EPYC).", "Our DFT code, r²SCAN DFPT Γ-point phonons, permittivity and Born charges with their ground state (24 atoms, 30 k-points, further k-points of its own for the field's response): 2.4 min on 16 vCPUs (AMD EPYC).", "pydefect, finite-size charge corrections, 15 runs: 2 to 3 s each on 4 vCPUs, summing to 38 s.", "Its runs, timed or not, include those on the perfect crystal, and any on an element, but not those behind its hull of competing phases."]}}